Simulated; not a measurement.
{"material": "AlN with Mg on 8.33% of the cation sites and Ti on 8.33% of the cation sites, as a (0001) film at +2% biaxial strain", "series": ["AlN with 4 Mg on cation sites and 4 Ti on cation sites, in a cell of 48 formula units, as a film: the strain changes", "AlN with 4 X on cation sites and 4 Ti on cation sites, in a cell of 48 formula units, as a film at +2% strain: the element X changes", "AlN with 4 Mg on cation sites and 4 X on cation sites, in a cell of 48 formula units, as a film at +2% strain: the element X changes", "AlN with n Mg on cation sites and n Ti on cation sites, in a cell of 48 formula units, as a film at +2% strain: the number n changes"], "method": "Plane-wave PAW DFT in our DFT code, with static nuclei, in a neutral periodic cell of 48 formula units, Al40Mg4Ti4N48. Structures were searched with the learned potential PET-MAD, which also proposed the steps, and relaxed on r²SCAN+rVV10's forces at the k-point (¼, ¼, ¼). Values in r²SCAN, PBEsol and LDA are each relaxed again in that functional, on its own lattice, and HSE06's are single points on the r²SCAN+rVV10 structures. Energies, gaps and charges are taken on four k-points that include Γ, after a search for lower electronic states, which also tries spin in the main method, and in the others if the gap is narrow. A gap is between the last filled and the first empty level there, a defect's included. The smooth cutoff is centred at 570 eV, or 510 eV in HSE06. The film is a bulk cell with no surfaces, whose plane is held at this strain from the same composition's stress-free wurtzite phase (positive is tensile). Its height is free. The cations are in one fixed quasi-random arrangement. Coordinations are Hoppe's effective ones, with their weighted bond lengths. The layered structure is the wurtzite's own cell, relaxed with each column's mean buckling held at zero, so it needn't be a minimum. Two cells' levels are lined up by the mean electrostatic potential at their N atoms. There is no vibrational, surface or interface energy.", "known_errors": ["The checks against measurements give mean differences, for r²SCAN+rVV10 unless another method is named. Our marks were set beforehand. A value's is in brackets, and changes between compositions or stresses have to be within 50% of their size, with 80% going the right way.", "The lattice constant a, against AlScN and GaScN films: 0.8% off on 13 values (mark 1%); the changes are 31% off; 9 of 9 go the right way. This met our marks.", "The ratio c/a, against AlScN, AlBN, GaScN and ZnMgO films: 0.9% off on 20 values (mark 1.5%); the changes are 33% off; 12 of 12 go the right way. This met our marks.", "The HSE06 gap, against AlScN, AlBN, AlYN and ZnMgO films: 12% off on 13 values (mark 10%); the changes are 39% off; 7 of 8 go the right way. This missed our marks.", "The dopant's share past which rock salt is lower than wurtzite, against where it first appears in films: 33% off on 4 values (mark 25%). This missed our marks. It's 49% against 35 to 40% in AlScN, 37% against 58% in ZnMgO, and 19% against 30% in AlCrN.", "Other dopants weren't checked, nor the effects of vacancies or strain.", "VASP's r²SCAN+rVV10 differs by 1% on 7 energies (of 339 meV per formula unit on average).", "In undoped crystals, on 33 energies (of 350 meV per formula unit on average), the differences from the RPA are 3% for r²SCAN+rVV10, 5% for r²SCAN, 9% for PBEsol, 6% for LDA and 4% for HSE06.", "A doped cell's stress-free phases are searched twice, the second time harder. So a lower form may remain.", "Another quasi-random arrangement of the dopants changed 36 energies between phases by 5% on average, and 27 meV per formula unit at most."], "energy_over_the_wurtzite_phase_meV_per_formula_unit": {"layered hexagonal (held flat)": {"r²SCAN+rVV10": 182.7, "r²SCAN": 191.4, "PBEsol": 152.4, "LDA": 148.0, "HSE06": 182.2, "methods_agree_on_the_sign": "yes"}}, "lowest_of_these": {"r²SCAN+rVV10": "wurtzite", "r²SCAN": "wurtzite", "PBEsol": "wurtzite", "LDA": "wurtzite", "HSE06": "wurtzite"}, "changes": {"from": "AlN with Mg on 8.33% of the cation sites and Ti on 8.33% of the cation sites, as a (0001) film at 0% biaxial strain", "the layered hexagonal (held flat) phase's energy over the wurtzite phase's, in meV per formula unit": {"r²SCAN+rVV10": -136.0, "r²SCAN": -134.1, "PBEsol": -130.6, "LDA": -135.9, "HSE06": -133.9, "methods_agree_on_the_sign": "yes"}, "the wurtzite phase's gap, in eV": {"r²SCAN+rVV10": -0.12, "r²SCAN": -0.12, "PBEsol": -0.12, "LDA": -0.12, "HSE06": -0.12, "methods_agree_on_the_sign": "yes"}, "the wurtzite phase's last filled and first empty levels, in eV": {"HSE06": [0.18, 0.06]}}, "phases": {"wurtzite": {"search": "PET-MAD relaxed 17 starts, of which 17 kept this phase, and r²SCAN+rVV10 refined 1.", "r²SCAN+rVV10": {"a_A": 3.21, "c_A": 4.899, "c_over_a": 1.526, "mean_u": 0.3922, "least_and_most_buckling_of_a_column_A": [0.38, 0.58], "volume_per_cation_site_A3": 21.86, "by_element": {"Al": {"coordination": 4.0, "bond_A": 1.908, "bader_charge_e": 2.5}, "Mg": {"coordination": 4.0, "bond_A": 2.068, "bader_charge_e": 1.7}, "Ti": {"coordination": 3.9, "bond_A": 1.939, "bader_charge_e": 2.05}, "N": {"coordination": 3.9, "bond_A": 1.919, "bader_charge_e": -2.39}}, "mean_stress_in_the_plane_GPa": 7.8}, "r²SCAN": {"a_A": 3.214, "c_A": 4.91}, "PBEsol": {"a_A": 3.219, "c_A": 4.896}, "LDA": {"a_A": 3.193, "c_A": 4.853}, "gap_eV": {"r²SCAN+rVV10": 2.16, "r²SCAN": 2.16, "PBEsol": 1.86, "LDA": 1.85, "HSE06": 3.09}}, "layered hexagonal (held flat)": {"r²SCAN+rVV10": {"a_A": 3.21, "c_A": 4.309, "c_over_a": 1.342, "mean_u": 0.5, "least_and_most_buckling_of_a_column_A": [0.0, 0.0], "volume_per_cation_site_A3": 19.23, "by_element": {"Al": {"coordination": 4.0, "bond_A": 1.884, "bader_charge_e": 2.53}, "Mg": {"coordination": 4.4, "bond_A": 2.011, "bader_charge_e": 1.7}, "Ti": {"coordination": 4.4, "bond_A": 1.933, "bader_charge_e": 2.06}, "N": {"coordination": 4.1, "bond_A": 1.896, "bader_charge_e": -2.42}}, "mean_stress_in_the_plane_GPa": -18.0}, "r²SCAN": {"a_A": 3.214, "c_A": 4.32}, "PBEsol": {"a_A": 3.219, "c_A": 4.311}, "LDA": {"a_A": 3.193, "c_A": 4.265}, "gap_eV": {"r²SCAN+rVV10": 1.35, "r²SCAN": 1.35, "PBEsol": 1.06, "LDA": 1.03, "HSE06": 2.25}, "last_filled_and_first_empty_levels'_shifts_from_the_wurtzite_phase_eV": {"HSE06": [0.91, 0.07]}}}, "r²SCAN+rVV10_structure_of_the_wurtzite_phase": {"cell_A": [[9.63, 0.0, 0.0], [0.0, 11.12, 0.0], [0.0, 0.0, 9.798]], "fractional_positions": {"Al": "0.9998 0.9990 0.9996; 0.1668 0.2477 0.9983; 0.0026 0.1639 0.2513; 0.1636 0.4100 0.2508; 0.9995 0.9989 0.5025; 0.1661 0.2467 0.5032; 0.9992 0.1663 0.7508; 0.1636 0.4128 0.7496; 0.0029 0.5007 0.9959; 0.1642 0.7524 0.9972; 0.0005 0.6680 0.2539; 0.1641 0.9216 0.2523; 0.9985 0.5011 0.5049; 0.1596 0.7558 0.5044; 0.9996 0.6683 0.7505; 0.1653 0.9189 0.7525; 0.3330 0.9986 0.9980; 0.5009 0.2510 0.9996; 0.3327 0.1675 0.2505; 0.4996 0.4088 0.2497; 0.4996 0.2448 0.5035; 0.3347 0.1621 0.7520; 0.3326 0.4968 0.0030; 0.4989 0.7518 0.9947; 0.5031 0.9254 0.2540; 0.5042 0.7562 0.5037; 0.4988 0.9175 0.7520; 0.8325 0.2492 0.9957; 0.6647 0.1626 0.2523; 0.6683 0.9987 0.5032; 0.8335 0.2458 0.5026; 0.6654 0.1666 0.7515; 0.8345 0.4173 0.7526; 0.6639 0.4992 0.9936; 0.8376 0.7517 0.9963; 0.8333 0.9228 0.2532; 0.6699 0.4999 0.5049; 0.8367 0.7531 0.5035; 0.6706 0.6692 0.7510; 0.8361 0.9172 0.7521", "Mg": "0.3322 0.0010 0.4987; 0.5013 0.4129 0.7468; 0.3323 0.6697 0.7513; 0.6674 0.0005 0.9940", "Ti": "0.3303 0.6687 0.2360; 0.3307 0.4979 0.4938; 0.8356 0.4141 0.2438; 0.6694 0.6694 0.2447", "N": "0.9989 0.0018 0.1942; 0.1641 0.2492 0.1928; 0.9992 0.1661 0.4447; 0.1573 0.4143 0.4434; 0.9994 0.0030 0.6957; 0.1652 0.2482 0.6970; 0.9992 0.1670 0.9455; 0.1673 0.4159 0.9457; 0.0039 0.5018 0.1940; 0.1608 0.7526 0.1954; 0.9982 0.6640 0.4454; 0.1530 0.9122 0.4404; 0.9998 0.4994 0.6975; 0.1543 0.7566 0.6948; 0.0010 0.6646 0.9465; 0.1649 0.9168 0.9490; 0.3326 0.0007 0.1972; 0.5015 0.2473 0.1958; 0.3316 0.1810 0.4397; 0.5076 0.4157 0.4455; 0.3309 0.9981 0.7078; 0.4991 0.2364 0.6922; 0.3332 0.1676 0.9483; 0.4973 0.4190 0.9593; 0.3308 0.4939 0.2055; 0.5021 0.7550 0.1957; 0.3326 0.6727 0.4388; 0.5120 0.9127 0.4431; 0.3195 0.4945 0.6794; 0.5130 0.7533 0.6931; 0.3314 0.6638 0.9711; 0.4890 0.9100 0.9443; 0.6691 0.0010 0.2043; 0.8345 0.2477 0.1952; 0.6688 0.1667 0.4460; 0.8346 0.4156 0.4404; 0.6699 0.0000 0.6992; 0.8345 0.2525 0.6952; 0.6671 0.1805 0.9422; 0.8351 0.4187 0.9508; 0.6640 0.4983 0.1950; 0.8378 0.7521 0.1956; 0.6699 0.6654 0.4397; 0.8348 0.9161 0.4472; 0.6804 0.5067 0.6940; 0.8349 0.7503 0.6955; 0.6682 0.6669 0.9511; 0.8465 0.9101 0.9424"}}, "run_times": ["one phase's search with PET-MAD, and its r²SCAN+rVV10 relaxations in our DFT code, 2 runs (96 atoms): 142 to 218 s each on 4 vCPUs (AMD EPYC).", "one phase's r²SCAN+rVV10 relaxations in our DFT code as a clamped film, with starts and steps from PET-MAD (96 atoms): 144 s on 8 vCPUs (AMD EPYC).", "one route's r²SCAN+rVV10 relaxations and elastic bands in our DFT code, with starts and steps from PET-MAD (96 atoms): 511 s on 8 vCPUs (AMD EPYC 9755).", "r²SCAN+rVV10 single points in our DFT code, with a search for lower electronic states and Bader charges (96 atoms): 347 s on 8 vCPUs (AMD EPYC 9755).", "the phases, bands and saddle relaxed again in r²SCAN, in our DFT code, with steps from PET-MAD (96 atoms): 411 s on 8 vCPUs (AMD EPYC 9755).", "r²SCAN single points in our DFT code, with a search for lower electronic states (96 atoms): 175 s on 8 vCPUs (AMD EPYC 9755).", "the phases, bands and saddle relaxed again in PBEsol, in our DFT code, with steps from PET-MAD (96 atoms): 316 s on 8 vCPUs (AMD EPYC 9755).", "PBEsol single points in our DFT code, with a search for lower electronic states (96 atoms): 51 s on 8 vCPUs (AMD EPYC 9755).", "the phases, bands and saddle relaxed again in LDA, in our DFT code, with steps from PET-MAD (96 atoms): 270 s on 8 vCPUs (AMD EPYC 9755).", "LDA single points in our DFT code, with a search for lower electronic states (96 atoms): 46 s on 8 vCPUs (AMD EPYC 9755).", "HSE06 single points in our DFT code, with a search for lower electronic states (96 atoms): 26 s on one H100."]}